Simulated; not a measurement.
{"formula": "Ti2IrN", "space_group": "R-3m", "property": "relaxed structure and formation energy", "method": {"name": "r²SCAN", "program": "dft", "known_error": "On compounds other than oxides and halides in our tests, it missed measured formation enthalpies by 0.06 eV per atom and volumes by 1.6% on average. Its competing phases and elements may have used any of our builds. Put on one zero, their energies agreed within 0.13 meV per atom in nine of ten, but about one magnetic run in fifty ended in another state."}, "notes": ["A learned potential took the relaxation's first steps, and DFT finished it. No distortion of lower symmetry was looked for, except any that an order of spins or orbitals brings, so the crystal may be unstable against one.", "The values with spin–orbit coupling rest on a further run, with no atom moved. All the others leave it out.", "The hull is built from a list of measured and predicted phases of these elements, in the same method. Most of those were relaxed by a learned potential and then loosely by DFT, which in a few left the potential's cell as it was.", "In our tests the cohesive energies of 22 transition metals missed by 0.4 eV per atom on average, and a compound carries its elements' errors in proportion.", "The states at the Fermi level are averaged over about 0.1 eV.", "The formation energy is relative to ω-Ti (lower in r²SCAN than its usual form), fcc Ir and N₂ molecules.", "Our list of phases has no other structure of this formula, so none was compared."], "structure": {"cell": {"a": 2.923, "c": 19.997}, "sites": [["Ti", "6c", 0, 0, 0.2265], ["Ir", "3a", 0, 0, 0], ["N", "3b", 0, 0, 0.5]], "relaxed_in": "r²SCAN", "before_relaxation": {"source": "a calculated one from the Alexandria database", "space_group": "R-3m", "cell": {"a": 2.931, "c": 20.195}, "sites": [["Ti", "6c", 0, 0, 0.2262], ["Ir", "3a", 0, 0, 0], ["N", "3b", 0, 0, 0.5]]}}, "values": {"formation_energy_eV_per_atom": -1.338, "energy_above_hull_meV_per_atom": 111, "cohesive_energy_eV_per_atom": 6.66, "band_gap_eV": 0.0, "states_at_fermi_level_per_eV_per_atom": 0.71, "unenhanced_sommerfeld_coefficient_mJ_per_K2_per_mol_of_atoms": 1.67, "density_g_per_cm3": 10.17, "volume_Å3_per_atom": 12.33, "magnetic_order": "none", "formation_energy_with_spin_orbit_eV_per_atom": -1.337, "band_gap_with_spin_orbit_eV": 0.0, "states_at_fermi_level_with_spin_orbit_per_eV_per_atom": 0.71, "dimensions_of_bonding": 3, "is_polar": false, "nearest_neighbours_Å": {"Ti–N": 2.07, "Ti–Ir": 2.72}, "neighbours": {"Ti": "3 N at 2.07 Å, 3 Ir at 2.72 Å and 9 Ti (6 at 2.92 and 3 at 2.93 Å)", "Ir": "6 Ti at 2.72 Å and 6 Ir at 2.92 Å [cuboctahedron]", "N": "6 Ti at 2.07 Å [NTi₆ octahedron]"}, "lowest_mixture_of_other_formulas": [{"formula": "TiIr", "space_group": "Cmmm", "share_of_atoms": 0.5, "formation_energy_eV_per_atom": -0.957, "structure_is_from": "OQMD"}, {"formula": "TiN", "space_group": "Fm-3m", "share_of_atoms": 0.5, "formation_energy_eV_per_atom": -1.943, "structure_is_from": "the Materials Project"}], "energy_above_that_mixture_meV_per_atom": 111}, "notes_on_the_results": {"notes": ["Through its 3 N, Ti shares edges with 3 Ti, and corners with 9 Ti (Ti–N–Ti 90 to 180°). That count leaves out Ir.", "No lower state came from starting with parallel or opposed spins."]}, "run_times": {"relaxation_and_ground_state": ["The learned potential PET-MAD, first guess at the structure, which DFT may not use (4 atoms): 12 s on 4 vCPUs (AMD EPYC).", "r²SCAN single point, 7 runs: from 8 s (4 atoms, 256 k-points, spin-polarised) to 20 s (8 atoms, 361 k-points, spin-polarised, light settings) on 4 vCPUs (Intel Xeon), summing to 80 s.", "r²SCAN single point, 2 runs (8 atoms, 392 k-points, spin-polarised, light settings): 11 to 14 s each on 16 vCPUs (Intel Xeon).", "r²SCAN relaxation (4 atoms, 800 k-points, 5 steps): 11 s on 4 vCPUs (Intel Xeon).", "r²SCAN relaxation (4 atoms, 5,488 k-points, 5 steps): 19 s on 16 vCPUs (Intel Xeon).", "r²SCAN single point with band energies (4 atoms, 968 k-points, bands at 522 k-points): 18 s on 4 vCPUs (Intel Xeon).", "r²SCAN single point with density of states (4 atoms, 3,200 k-points): 23 s on 4 vCPUs (Intel Xeon).", "r²SCAN+SOC single point with density of states (4 atoms, 3,200 k-points): 25 s on 16 vCPUs (Intel Xeon).", "Together these used 28 vCPU-minutes."]}}